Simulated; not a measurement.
{"formula": "LaSb5O12", "space_group": "R-3m", "property": "Seebeck coefficient against doping and temperature", "of": {"carriers": "holes"}, "method": {"name": "Boltzmann equation at a constant relaxation time, on r²SCAN's bands with spin–orbit coupling", "program": "The DFT code and BoltzTraP2 26.3.1"}, "notes": ["BoltzTraP2 interpolated the bands from 114 k-points that symmetry leaves distinct, and misses further points near the edges by about 1 meV.", "Each mass is that of one parabolic band with as many holes and the same conductivity or Seebeck coefficient.", "The values without an axis are for grains of all orientations side by side.", "While one sign of carrier conducts, the coefficient depends on how the relaxation time changes with energy, and not on its length. The second set of values has scattering in proportion to the density of states, which in doped crystals missed measurements by more, nearly always falling short, and sometimes had the wrong sign.", "Doping only moves the Fermi level in the static crystal's bands, which is crude at 10²¹ per cm³. Phonon drag and polarons are left out, and whether the crystal can be so doped or so heated isn't calculated.", "The remaining notes are on the crystal's structure and ground state.", "The gap in r²SCAN is typically 20 to 30% too narrow, by our tests."], "caution": "Some of these results are doubtful; see the notes after them.", "values": {"net_doping_per_cm3": [1e+18, 1e+19, 1e+20, 1e+21], "seebeck_coefficient_microvolt_per_K": {"300 K": [720, 522, 323, 124], "600 K": [779, 580, 382, 186], "900 K": [813, 614, 416, 218]}, "seebeck_coefficient_with_scattering_by_density_of_states_microvolt_per_K": {"300 K": [711, 513, 315, 113], "600 K": [761, 562, 364, 165], "900 K": [798, 599, 401, 204]}, "seebeck_coefficient_by_axis_microvolt_per_K": {"a": {"300 K": [721, 523, 324, 126], "600 K": [780, 582, 384, 188], "900 K": [814, 615, 417, 219]}, "c": {"300 K": [709, 511, 312, 114], "600 K": [763, 565, 366, 168], "900 K": [802, 603, 405, 208]}}, "conductivity_over_relaxation_time_1e18_per_ohm_m_s": {"300 K": [0.013, 0.13, 1.3, 12], "600 K": [0.01, 0.1, 1.0, 9.2], "900 K": [0.0082, 0.082, 0.81, 7.6]}, "conductivity_over_relaxation_time_by_axis_1e18_per_ohm_m_s": {"a": {"300 K": [0.017, 0.17, 1.7, 16], "600 K": [0.014, 0.14, 1.3, 13], "900 K": [0.011, 0.11, 1.1, 10]}, "c": {"300 K": [0.0043, 0.043, 0.42, 3.7], "600 K": [0.0031, 0.031, 0.31, 2.7], "900 K": [0.0023, 0.023, 0.23, 2.1]}}, "fermi_level_below_the_valence_band_top_eV": {"300 K": [-0.17, -0.11, -0.04, 0.03], "600 K": [-0.37, -0.25, -0.13, 0.0], "900 K": [-0.6, -0.42, -0.24, -0.05]}, "conductivity_mass_in_electron_masses": {"300 K": [2.2, 2.2, 2.2, 2.4], "600 K": [2.8, 2.8, 2.8, 3.0], "900 K": [3.5, 3.5, 3.5, 3.7]}, "seebeck_mass_in_electron_masses": {"300 K": [5.8, 5.8, 5.7, 4.7], "600 K": [4.6, 4.6, 4.5, 4.2], "900 K": [3.9, 3.9, 3.9, 3.7]}, "highest_power_factor_over_relaxation_time_1e10_W_per_m_K2_s": {"300 K": 20, "600 K": 32, "900 K": 36}, "doping_at_that_power_factor_per_cm3": {"300 K": 5e+20, "600 K": 1e+21, "900 K": 1e+21}, "seebeck_coefficient_at_that_power_factor_microvolt_per_K": {"300 K": 180, "600 K": 186, "900 K": 218}, "gap_of_these_bands_eV": 3.9}, "structure": {"cell": {"a": 7.306, "c": 16.551}, "sites": [["La", "3a", 0, 0, 0], ["Sb", "6c", 0, 0, 0.3476], ["Sb", "9d", 0.5, 0, 0.5], ["O", "18h", 0.1247, 0.8753, 0.1338], ["O", "18h", 0.1316, 0.8684, 0.7167]], "relaxed_in": "r²SCAN", "starting_structure": "a measured one from the Crystallography Open Database"}, "ground_state": {"method": "r²SCAN", "program": "dft", "energy_above_hull_meV_per_atom": 0, "magnetic_order": "none"}, "notes_on_the_results": {"notes": ["The bands have a gap of 3.90 eV, against a gap of 3.91 eV without spin–orbit coupling. r²SCAN puts empty f bands too low and filled ones too high, so these results would be unreliable if the narrow f bands of La lay near a band edge, which this calculation doesn't tell.", "Within 0.3 eV of their top, the valence bands have maxima at the zone-boundary point k = (0, 0.5, 1) (one valley) and at a point near k = (0.35, 0.35, 0) (6 valleys, 0.12 eV lower). Here k is in the reciprocal axes of the conventional cell. Valleys with a barrier of under 15 meV between them count as one.", "The highest power factor is sought among the dopings of 10¹⁷ to 10²¹ per cm³ that give the coefficient the carriers' own sign, and leave the Fermi level within 0.5 eV of the gap. At 600 and 900 K it is still rising at one of those limits."], "on_the_method": {"known_error": "In our only tests with gaps over 1 eV in r²SCAN, on three oxides and TiCoSb, whose gaps reach 2.2 eV, it fell short of all 14 measured coefficients, typically by a third."}}, "run_times": {"this_property": ["r²SCAN+SOC single point with band energies, 2 runs (18 atoms, 50 k-points): 21 s (bands at 26 k-points) and 54 s (bands at 128 k-points) on 16 vCPUs (AMD EPYC).", "BoltzTraP2, band interpolation and Boltzmann transport (18 atoms, 15 bands, 114 irreducible k-points): 5 s on 4 vCPUs (AMD EPYC).", "BoltzTraP2, band interpolation and search for valleys (18 atoms, 15 bands, 114 irreducible k-points): 2 s on 4 vCPUs (AMD EPYC).", "Together these used 20 vCPU-minutes."]}}